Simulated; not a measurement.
{"formula": "ThTl3", "space_group": "Pm-3m", "property": "orbital make-up of the electronic states", "method": {"name": "r²SCAN, with Löwdin's projections of the states", "program": "our DFT code", "known_error": "In our tests on 61 crystals, our DFT code and VASP agreed within 0.05 eV on a centre and 1 point on a share nine times in ten, but another choice of orbitals often changes a share by 10 to 60% of itself, and typically moves a centre by 0.1 eV, or by 0.3 for an early metal's d and 0.7 for a metal's p."}, "notes": ["Our DFT code projects the states on free atoms' orbitals, made orthogonal by Löwdin's method, and our own script averages over energy, so counts and shares are approximate.", "A shell's centre is the mean energy of the middle 80% of its filled states, over all its element's atoms, and its marks are the means around their 10% and 90% points. Its count includes its share of the bonds, so a formally empty shell has one too.", "Energies are from the Fermi level, and states are counted down to −12 eV, or −17 for Th 6d, Tl 6s and Tl 6p. A shell may have gaps between its marks, so its centre is a mean and needn't be a level. Weight in a distant band can pull a mark far out, and the centre too.", "Densities of states are of both spins, and are converged to about 5%, except beside narrow peaks and in dips. Those at the Fermi level are averaged over about 0.1 eV, so beside a steep edge they take in its tail.", "The rest of the states lies in shells that aren't named, such as most elements' outer s, or in no orbital, as between the atoms. Most metals' empty p shells aren't projected on, so their neighbours' counts and shares take in part of that weight.", "The d shell of Th is wide enough to take in part of the neighbours' states, so its weight in the filled states and at the Fermi level can be too high.", "The f shell of Th is empty in the free atom, so its count is mixed in from other states, and its weight in the filled states and at the Fermi level depends much on the projection.", "These states are calculated without spin–orbit coupling, which would split Th 5f, Th 6d and Tl 6p."], "structure": {"cell": {"a": 4.805}, "sites": [["Th", "1a", 0, 0, 0], ["Tl", "3c", 0, 0.5, 0.5]], "relaxed_in": "r²SCAN", "starting_structure": "a calculated one from the Materials Project"}, "values": {"filled_shells": {"Th 6d": {"electrons_per_atom": 2.9, "centre_eV": -2.31, "lower_mark_eV": -7.5, "upper_mark_eV": -0.5}, "Th 5f": {"electrons_per_atom": 0.4, "centre_eV": -1.2, "lower_mark_eV": -5.0, "upper_mark_eV": -0.1}, "Tl 6s": {"electrons_per_atom": 1.3, "centre_eV": -6.37, "lower_mark_eV": -8.8, "upper_mark_eV": -3.3}, "Tl 6p": {"electrons_per_atom": 1.7, "centre_eV": -2.69, "lower_mark_eV": -7.8, "upper_mark_eV": -0.6}}, "states_at_the_fermi_level_per_eV_per_atom": 0.65, "mean_states_per_eV_per_atom_in_ranges_from_the_fermi_level": {"−1.5 to 0 eV": 0.68, "−0.3 to 0 eV": 0.56, "0 to 0.3 eV": 0.6, "0 to 1.5 eV": 0.84}, "shares_at_the_fermi_level_percent": {"Tl 6p": 40, "Th 6d": 27, "Th 5f": 19, "Tl 6s": 10, "the rest": 4}, "states_at_the_fermi_level_per_eV_per_atom_of_its_element": {"Th 6d": 0.7, "Th 5f": 0.5, "Tl 6s": 0.084, "Tl 6p": 0.35}}, "ground_state": {"method": "r²SCAN", "program": "our DFT code", "energy_above_hull_meV_per_atom": 0, "magnetic_order": "none"}, "notes_on_the_results": {"notes": ["Within 1.5 eV of the Fermi level the density of states, per eV and atom and averaged over about 0.1 eV, is highest (1.32) at the upper end of that range. Within 1.5 eV of the Fermi level it is lowest (0.31) at −0.35 eV."]}, "run_times": {"this_property": ["Our DFT code, r²SCAN single point with density of states (4 atoms, 8×8×8 k-mesh, 14×14×14 k-mesh for the density of states): 11 s on 4 vCPUs (AMD EPYC)."]}}